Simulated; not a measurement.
{"formula": "HfCu5Al7", "space_group": "Imm2", "property": "optical response and colour of a metal", "method": {"name": "r²SCAN", "program": "dft", "known_error": "In our tests on 21 metals, its reflectance near 633 nm missed the measured one by 4 percentage points in the median, but by 19 to 28 in copper, TiN and AuAl₂, and in an earlier test by 38 in VN."}, "notes": ["The spectrum is that of independent particles, without local fields or spin–orbit coupling. The free electrons' damping isn't calculated, but taken as 0.1 eV. The transitions between bands are smeared by 0.1 eV, and their lifetimes, which would smooth peaks and dips, are left out.", "A reflectance is a flat surface's at normal incidence, and the colour is that of its mirror reflection in daylight. They and ε are means over polarisations. The film is free-standing and has that mean ε, and the sunlight is AM1.5G. The sphere is far smaller than the wavelength, and a value for a range is a mean over photon energy.", "r²SCAN puts the filled d bands of Cu too high, so any transitions from them begin too low, in a true metal by some tenths of an eV.", "The lowest plasmon is taken as the first energy at which ε₁ rises through zero with an ε₂ under 2, or under 5 if that zero is sharp. The strongest peak of energy loss can lie far higher. Over 8 eV ε₁ often grazes zero, so the plasmon can be many eV wide, and another zero could have counted. Its energy hasn't been tested against measurement."], "values": {"unscreened_plasma_energy_of_free_electrons_eV": 4.3, "least_unscreened_plasma_energy_over_polarisations_eV": 3.51, "polarisation_of_plasmon_and_onset": "along a", "lowest_plasmon_eV": 16.71, "interband_onset_eV": null, "reflectance_percent": {"450 nm": 61, "550 nm": 61, "633 nm": 60, "650 nm": 60}, "permittivity_at_633_nm": {"ε1": 1.9, "ε2": 30}, "interband_ε2": {"0.5 eV": 80, "0.75 eV": 53, "1 eV": 41, "1.25 eV": 35, "1.5 eV": 32, "2 eV": 30, "3 eV": 20, "5 eV": 7.7}, "colour_CIELAB": {"L*": 82, "a*": -1, "b*": 0, "C*": 1}, "sunlight_absorbed_by_an_opaque_piece_percent": 37, "daylight_through_a_10_nm_film_percent": 14, "width_of_hyperbolic_range_eV": 0.0, "absorption_of_a_small_sphere_in_water_um2_per_um3": {"400 to 700 nm": 10, "700 to 1350 nm": 4.0}, "mean_interband_ε2_from_800_to_2500_nm": 45}, "structure": {"cell": {"a": 5.023, "b": 8.55, "c": 8.503}, "sites": [["Hf", "2a", 0, 0, 0], ["Cu", "2b", 0, 0.5, 0.262], ["Cu", "8e", 0.2486, 0.2535, 0.7416], ["Al", "2a", 0, 0, 0.3453], ["Al", "2a", 0, 0, 0.6555], ["Al", "2b", 0, 0.5, 0.72], ["Al", "4d", 0, 0.3046, 0.4854], ["Al", "4d", 0, 0.3434, 1.0001]], "relaxed_in": "r²SCAN", "starting_structure": "a calculated one from the Alexandria database"}, "ground_state": {"method": "r²SCAN", "program": "dft", "energy_above_hull_meV_per_atom": 9, "magnetic_order": "none"}, "notes_on_the_results": {"notes": ["The free electrons' plasma energy is 4.30 eV (5.1 along a, 4.1 along b and 3.5 along c). The plasmon is given for light polarised along a, where the crystal conducts best. With the transitions between bands, the lowest plasmon lies at 16.71 eV, where that polarisation's ε₁ rises through zero and ε₂, with the free electrons' part, is 0.52.", "For light polarised along a, the ε₂ of the transitions between bands is already over 1 at 0.3 eV, the lowest energy that is looked at, so no onset is given. A clear window, in which it stays under 1 just above the plasmon, is looked for only where the plasmon lies under 5 eV.", "At 633 nm, by axis, ε is −5.3 + 30i along a, 0.62 + 29i along b and 10 + 32i along c. Depending on the polarisation, it reflects 63% along a, 59% along b and 57% along c, a contrast of 6 points.", "The absorption of a small sphere of it in water has no strong, clear peak between 0.5 and 5 eV, but rises to 64 μm² per μm³ by 5 eV. The sphere's plasmon needs ε₁ near −3.5 and a small ε₂.", "From 0.78 eV to 2.41 eV, ε₁ is negative for one polarisation and positive for another. But to count as hyperbolic it has to be larger in size than ε₂ in both, and no such range is 0.05 eV wide. Within that stretch it comes nearest at 1.40 eV, where ε is −9.6 + 35i along a, 2.9 + 33i along b and 8.8 + 32i along c."]}, "run_times": {"this_property": ["r²SCAN single point with independent-particle optics (13 atoms, 320 k-points, 80-point k-mesh for the optics, 135 bands, k·p interpolation between the k-points): 84 s on 4 vCPUs (AMD EPYC)."]}}